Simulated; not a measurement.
{"formula": "HfNb2", "space_group": "I4/mmm", "property": "plasma frequency and Fermi velocity", "method": {"name": "r²SCAN", "program": "The DFT code and BoltzTraP2 26.3.1", "known_error": "In our tests on 28 metals, its plasma frequencies missed the measured ones by 13% in the median and were mostly too high, most of all in the magnets Fe and FeSn, at 1.7 and 2.6 times the measured."}, "notes": ["BoltzTraP2 interpolated the bands from 759 irreducible k-points. The sums over the Fermi surface are at 300 K, without spin–orbit coupling. The plasma frequency is Drude's, unscreened. All electrons are taken to have one mean free path λ, which isn't calculated. Correlations that make electrons heavier are left out."], "values": {"plasma_frequency_eV": 5.76, "rms_fermi_velocity_1e5_m_per_s": 4.33, "resistivity_times_mean_free_path_1e-16_ohm_m2": 6.8, "lowest_plasma_frequency_eV": 4.57, "highest_plasma_frequency_eV": 6.28, "resistivity_times_mean_free_path_along_best_axis_1e-16_ohm_m2": 5.85, "resistivity_times_mean_free_path_along_worst_axis_1e-16_ohm_m2": 10.1}, "structure": {"cell": {"a": 3.374, "c": 10.237}, "sites": [["Hf", "2a", 0, 0, 0], ["Nb", "4e", 0, 0, 0.3184]], "relaxed_in": "r²SCAN", "starting_structure": "a calculated one from the Alexandria database"}, "ground_state": {"method": "r²SCAN", "program": "dft", "energy_above_hull_meV_per_atom": 42, "magnetic_order": "none"}, "notes_on_the_results": {"notes": ["The plasma frequency is 6.28 eV in the ab plane and 4.57 along c, with a root mean square of 5.76. On their own k-mesh, these sums have 1.32 states per eV and atom at the Fermi level.", "The resistivity times λ is 5.85 × 10⁻¹⁶ Ω m² in the ab plane and 10.1 along c, with a harmonic mean of 6.80.", "The remaining notes are on the crystal's structure and ground state.", "Another structure of this formula, one from OQMD in space group P6_3/mmc, lies 15 meV per atom below the crystal."]}, "run_times": {"this_property": ["r²SCAN single point with band energies, 5 runs (3 atoms, 800 k-points): from 12 s (bands at 117 k-points) to 21 s (bands at 320 k-points) on 4 vCPUs (Intel Xeon), summing to 81 s.", "BoltzTraP2, band interpolation and Boltzmann transport, 3 runs (3 atoms, 5 bands): from 6 s (117 irreducible k-points) to 8 s (759 irreducible k-points) on 4 vCPUs (Intel Xeon), summing to 20 s.", "Together these used 6.7 vCPU-minutes."]}}